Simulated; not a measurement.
{"formula": "InCrWO6", "space_group": "P-31c", "property": "relaxed structure and formation energy", "method": {"name": "r²SCAN+U (U = 1 eV on Cr and 3 eV on W)", "program": "dft", "known_error": "On oxides and halides with a U in our tests, it missed measured formation enthalpies by 0.03 eV per atom and volumes by 1% on average. Its competing phases and elements may have used one too. Put on one zero, their energies agreed within 0.13 meV per atom in nine of ten, but about one magnetic run in fifty ended in another state."}, "notes": ["A learned potential took the relaxation's first steps, and DFT finished it. No distortion of lower symmetry was looked for, except any that an order of spins or orbitals brings, so the crystal may be unstable against one.", "The values with spin–orbit coupling rest on a further run, with no atom moved and the spins started along c. All the others leave it out.", "The hull is built from a list of measured and predicted phases of these elements, in the same method. Most of those were relaxed by a learned potential and then loosely by DFT, which in a few left the potential's cell as it was.", "The energies of the metals with a U, and of O₂, F₂ and Cl₂, each have a shift that is fitted to measured formation enthalpies.", "The formation energy is relative to tetragonal In, Cr's fitted energy, W's fitted energy and O₂'s fitted energy.", "Our list of phases has no other structure of this formula, so none was compared.", "The formation energy isn't corrected for spin–orbit coupling.", "In our tests on oxides, the gap in r²SCAN with a U missed measured ones by 0.5 eV on average, and was about as often too wide as too narrow.", "r²SCAN+U can choose the wrong magnetic order, or give one to a crystal that really has none."], "structure": {"cell": {"a": 5.061, "c": 9.218}, "sites": [["In", "2b", 0, 0, 0], ["Cr", "2c", "1/3", "2/3", 0.25], ["W", "2d", "2/3", "1/3", 0.25], ["O", "12i", 0.0097, 0.358, 0.6356]], "relaxed_in": "r²SCAN+U (U = 1 eV on Cr and 3 eV on W)", "before_relaxation": {"source": "a calculated one from the Alexandria database", "space_group": "P-31c", "cell": {"a": 5.154, "c": 9.344}, "sites": [["In", "2b", 0, 0, 0], ["Cr", "2c", "1/3", "2/3", 0.25], ["W", "2d", "2/3", "1/3", 0.25], ["O", "12i", 0.0099, 0.3577, 0.6353]]}}, "values": {"formation_energy_eV_per_atom": -2.178, "energy_above_hull_meV_per_atom": 10, "band_gap_eV": 2.1, "gap_is_direct": false, "least_direct_gap_eV": 2.12, "density_g_per_cm3": 7.25, "volume_Å3_per_atom": 11.36, "magnetic_order": "antiferromagnetic", "kind_of_order_is_decided_in_this_method": true, "net_moment_μB_per_formula_unit": 0.0, "band_gap_with_spin_orbit_eV": 2.07, "dimensions_of_bonding": 3, "is_polar": false, "nearest_neighbours_Å": {"W–O": 1.92, "Cr–O": 1.98, "In–O": 2.18}, "neighbours": {"In": "6 O at 2.18 Å [InO₆ octahedron]", "Cr": "6 O at 1.98 Å [CrO₆ octahedron, angles 81 to 94°]", "W": "6 O at 1.92 Å [WO₆ octahedron, angles 85 to 93°]", "O": "1 W at 1.92 Å, 1 Cr at 1.98 Å and 1 In at 2.18 Å"}, "shortest_distances_of_other_pairs_Å": {"Cr–W": 2.92, "In–Cr": 3.72, "In–W": 3.72}, "lowest_mixture_of_other_formulas": [{"formula": "Cr2WO6", "space_group": "P4_2/mnm", "share_of_atoms": 0.5, "formation_energy_eV_per_atom": -2.315, "structure_is_from": "the Materials Project"}, {"formula": "In2WO6", "space_group": "Pbcn", "share_of_atoms": 0.5, "formation_energy_eV_per_atom": -2.06, "structure_is_by_analogy": true}], "energy_above_that_mixture_meV_per_atom": 10}, "notes_on_the_results": {"notes": ["Through its 6 O, In shares corners with 6 Cr and 6 W. Through its 6 O, Cr shares edges with 3 W, and corners with 6 In. Through its 6 O, W shares edges with 3 Cr, and corners with 6 In.", "Occupations of the d shells' natural orbitals, out of 1 for each spin, with U = 1 eV on Cr and 3 eV on W: Cr, majority 0.98 × 2, 0.97, 0.30 × 2 and minority 0.24 × 2, 0.09 × 3; W, majority 0.40 × 2, 0.33 × 3 and minority 0.40 × 2, 0.32 × 3.", "The band gap is indirect, from a point near k = (0.66, −0.33, 0.31) to a point near k = (0.33, 0.33, 0.43). At their nearest, the two edges' k-points lie 0.18 Å⁻¹ apart. The least direct gap lies at H. Here k is in the reciprocal axes of the conventional cell."]}, "run_times": {"relaxation_and_ground_state": ["The learned potential PET-OMat, first guess at the structure, which DFT may not use (18 atoms): 12 s on 4 vCPUs (AMD EPYC).", "r²SCAN+U single point, 6 runs (18 atoms): from 8 s (48 k-points, light settings) to 18 s (96 k-points, spin-polarised, light settings) on 4 vCPUs (AMD EPYC), summing to 78 s.", "r²SCAN+U single point, 6 runs (spin-polarised): from 11 s (36 atoms, 24 k-points, light settings) to 23 s (36 atoms, 48 k-points, light settings) on 16 vCPUs (AMD EPYC), summing to 90 s.", "r²SCAN+U relaxation (18 atoms, 48 k-points, spin-polarised, 6 steps): 10 s on 16 vCPUs (AMD EPYC).", "r²SCAN+U single point with band energies, 3 runs (18 atoms, 256 k-points, spin-polarised): from 23 s (bands at 25 k-points) to 30 s (bands at 63 k-points) on 16 vCPUs (AMD EPYC), summing to 80 s.", "r²SCAN+U single point with band energies (18 atoms, 48 k-points, bands at 12 k-points, spin-polarised): 27 s on 4 vCPUs (AMD EPYC).", "r²SCAN+U+SOC single point with band energies (18 atoms, 48 k-points, bands at 12 k-points): 48 s on 16 vCPUs (AMD EPYC).", "Together these used 69 vCPU-minutes."]}}